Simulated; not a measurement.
{"material": "SrZrO₃/LaScO₃ on LaScO₃(001)", "family": "junctions of perovskite oxides", "design": {"substrate": "LaScO3", "face": "001", "first": "SrZrO3", "second": "LaScO3"}, "junction": "SrZrO₃/LaScO₃ on LaScO₃(001)", "structure": "perovskite", "substrate": "LaScO₃", "face": "(001)", "method": {"program": "dft", "version": "0.2.0 for most permittivities and relaxations of superlattices", "settings": "PAW at 520 eV. Each layer is relaxed in r²SCAN as a strained bulk crystal. Its band edges are those of a dielectric-dependent hybrid, which is PBE0 with its share of exact exchange set once to the inverse of the layer's electronic permittivity in r²SCAN. r²SCAN adds the shifts from a finer k-mesh and from spin–orbit coupling. The potentials at the atoms of an r²SCAN superlattice line up the two layers, whose middles are held while the interfaces relax, and the barriers are the mean of its two interfaces'."}, "check_against_measurements": {"summary": "The barrier for holes was compared with five measured junctions (Schafranek et al., 2011; Treske et al., 2015; Baniecki et al., 2017; Kim et al., 2019; Hoffmann et al., 2026), which are too few for a verdict. Two of the five are photoemission values that their authors think 0.3 and 0.4 eV too small, and two more junctions were left out since laboratories disagree. Its mean error was 0.58 eV in a value, more than the measured values' mean size of 0.34 eV, and 0.43 eV in a change between two junctions, which beats predicting no change (0.73 eV) only through one of the five. Two barriers calculated as 1.1 eV were measured as 0.16 and 0.30 eV, and one calculated as −0.54 eV as 0.15 eV. HSE06, which hadn't been chosen beforehand, did better on the same five, with 0.37 eV in a value and 0.16 eV in a change. The barrier for electrons did worse than predicting no change, with a mean error of 1.2 eV on six junctions, whose values were derived from valence offsets and gaps, or from tunnelling fits that their authors call underestimates (Kim et al., 2017 and 2019; Cho et al., 2021). Alloys and the gaps are unchecked.", "properties": {"barrier for holes": {"bar": "missed, with too few cases, an error in a change of 0.43 eV, against a bar of 0.35 and 0.73 for predicting no change, and an error in a value of 0.58 eV, against a bar of 0.17", "least_change_taken_as_resolved": "0.75 eV"}}, "failed": {"barrier for electrons": "an error in a change of 0.83 eV, against a bar of 0.13 and 0.27 for predicting no change"}}, "warnings": "An alloy is one small ordered cell, the interfaces are undoped, and the atoms don't vibrate. Whether a layer could be grown, or would relax its strain, separate or take another structure, is untested. Each bulk layer keeps a centre of inversion, so a ferroelectric is calculated unpolarised. The superlattice's free planes can polarise. In five junctions with a titanate, barring their moves in the plane changed the r²SCAN line-up by up to 0.05 eV. Relaxed in the DFT code's r²SCAN, eleven alloys' lattice constants lay from 0.1% below to 0.8% above the interpolated ones, so an alloy's strains can be out by that much. Two B cations in equal amounts are in rock-salt order, whose gap may be far from a random alloy's. The layers share an AO plane at one interface and a BO₂ plane at the other, and the barriers are the mean of the two. Those planes leave no charge even where the cations' valences differ, so any electron gas is left out.", "definitions": "The barrier for electrons is the second layer's conduction edge less the first's, and that for holes is the first's valence edge less the second's. Of the four methods, the last is the result, and the only one that the check against measurements speaks of. The substrate only sets the lattice in the plane. Strain is positive under tension, against a lattice that in an alloy is interpolated linearly between calculated ones.", "barriers_from_the_first_layer_into_the_second_eV": {"r²SCAN": {"electrons": 0.54, "holes": -0.373}, "HSE06": {"electrons": 0.893, "holes": -0.406}, "dielectric-dependent hybrid": {"electrons": 0.789, "holes": -0.526}, "that hybrid with spin–orbit coupling": {"electrons": 0.803, "holes": -0.536}}, "calculated_alignment": "staggered (type II)", "layers": [{"material": "SrZrO₃", "is_an_ordered_model_of_an_alloy": false, "strains_along_the_cell_vectors_in_the_plane_percent": [-1.36, -1.36], "principal_strains_in_the_plane_percent": [-1.36, -1.36], "strain_along_the_growth_percent": 0.92, "mean_bonds_A": {"Zr–O": 2.091}, "mean_B_O_B_angles_degrees": {"in the plane": 154.2, "across the plane": 157.8}, "electronic_permittivity_r2scan": 4.25, "share_of_exact_exchange": 0.235, "orbitals_of_the_edges_r2scan": {"valence": {"O 2p": 0.977, "Sr 5s": 0.009}, "conduction": {"O 2p": 0.026, "Zr 4d": 0.973}}, "gap_eV": {"r²SCAN": 4.27, "HSE06": 5.288, "dielectric-dependent hybrid": 5.908, "that hybrid with spin–orbit coupling": 5.902}, "structure_before_relaxing_A": {"symbols": ["O", "O", "O", "O", "O", "O", "O", "O", "O", "O", "O", "O", "Zr", "Zr", "Zr", "Zr", "Sr", "Sr", "Sr", "Sr"], "cell": [[5.733, 0.0, 0.0], [0.0, 5.733, 0.0], [0.0, 0.0, 8.287776]], "positions": [[1.289925, 1.576575, -0.20718], [4.156425, 1.289925, 0.20718], [1.576575, 4.443075, -0.20718], [4.443075, 4.156425, 0.20718], [0.286671, 0.0, 2.071944], [2.579829, 2.8665, 2.071944], [1.289925, 1.576575, 4.351068], [4.156425, 1.289925, 3.936709], [1.576575, 4.443075, 4.351068], [4.443075, 4.156425, 3.936709], [-0.286671, 0.0, 6.215832], [3.153171, 2.8665, 6.215832], [0.0, 0.0, 0.0], [2.8665, 2.8665, 0.0], [0.0, 0.0, 4.143888], [2.8665, 2.8665, 4.143888], [2.8665, 0.0, 2.071944], [0.0, 2.8665, 2.071944], [2.8665, 0.0, 6.215832], [0.0, 2.8665, 6.215832]]}, "structure_after_relaxing_A": {"symbols": ["O", "O", "O", "O", "O", "O", "O", "O", "O", "O", "O", "O", "Zr", "Zr", "Zr", "Zr", "Sr", "Sr", "Sr", "Sr"], "cell": [[5.733, 0.0, 0.0], [0.0, 5.733, 0.0], [0.0, 0.0, 8.29551]], "positions": [[1.1853, 1.681576, 7.99214], [4.0518, 1.184924, 0.30337], [1.6812, 4.548076, 7.99214], [4.5477, 4.051424, 0.30337], [0.394808, 0.096885, 2.073877], [2.471692, 2.963385, 2.073877], [1.1853, 1.681576, 4.451125], [4.0518, 1.184924, 3.844385], [1.6812, 4.548076, 4.451125], [4.5477, 4.051424, 3.844385], [5.338192, -0.096885, 6.221632], [3.261308, 2.769615, 6.221632], [0.0, 0.0, -0.0], [2.8665, 2.8665, -0.0], [0.0, 0.0, 4.147755], [2.8665, 2.8665, 4.147755], [2.894818, -0.169758, 2.073877], [-0.028318, 2.696742, 2.073877], [2.838182, 0.169758, 6.221632], [0.028318, 3.036258, 6.221632]]}}, {"material": "LaScO₃", "is_an_ordered_model_of_an_alloy": false, "strains_along_the_cell_vectors_in_the_plane_percent": [0.0, 0.0], "principal_strains_in_the_plane_percent": [0.0, 0.0], "strain_along_the_growth_percent": -0.12, "mean_bonds_A": {"Sc–O": 2.104}, "mean_B_O_B_angles_degrees": {"in the plane": 149.3, "across the plane": 147.5}, "electronic_permittivity_r2scan": 4.64, "share_of_exact_exchange": 0.216, "orbitals_of_the_edges_r2scan": {"valence": {"O 2p": 0.96, "La 5p": 0.011, "La 5d": 0.019, "La 4f": 0.006}, "conduction": {"O 2p": 0.022, "Sc 3d": 0.63, "La 5d": 0.099, "La 4f": 0.249}}, "gap_eV": {"r²SCAN": 4.437, "HSE06": 5.776, "dielectric-dependent hybrid": 6.172, "that hybrid with spin–orbit coupling": 6.168}, "structure_before_relaxing_A": {"symbols": ["O", "O", "O", "O", "O", "O", "O", "O", "O", "O", "O", "O", "Sc", "Sc", "Sc", "Sc", "La", "La", "La", "La"], "cell": [[5.733, 0.0, 0.0], [0.0, 5.733, 0.0], [0.0, 0.0, 8.107]], "positions": [[1.289925, 1.576575, -0.202692], [4.156425, 1.289925, 0.202692], [1.576575, 4.443075, -0.202692], [4.443075, 4.156425, 0.202692], [0.286626, 0.0, 2.02675], [2.579874, 2.8665, 2.02675], [1.289925, 1.576575, 4.256192], [4.156425, 1.289925, 3.850808], [1.576575, 4.443075, 4.256192], [4.443075, 4.156425, 3.850808], [-0.286626, 0.0, 6.08025], [3.153126, 2.8665, 6.08025], [0.0, 0.0, 0.0], [2.8665, 2.8665, 0.0], [0.0, 0.0, 4.0535], [2.8665, 2.8665, 4.0535], [2.8665, 0.0, 2.02675], [0.0, 2.8665, 2.02675], [2.8665, 0.0, 6.08025], [0.0, 2.8665, 6.08025]]}, "structure_after_relaxing_A": {"symbols": ["O", "O", "O", "O", "O", "O", "O", "O", "O", "O", "O", "O", "Sc", "Sc", "Sc", "Sc", "La", "La", "La", "La"], "cell": [[5.733, 0.0, 0.0], [0.0, 5.733, 0.0], [0.0, 0.0, 8.097501]], "positions": [[1.182107, 1.69116, 7.6738], [4.048607, 1.17534, 0.423701], [1.684393, 4.55766, 7.6738], [4.550893, 4.04184, 0.423701], [0.56364, 0.175148, 2.024375], [2.30286, 3.041648, 2.024375], [1.182107, 1.69116, 4.472452], [4.048607, 1.17534, 3.625049], [1.684393, 4.55766, 4.472452], [4.550893, 4.04184, 3.625049], [5.16936, -0.175148, 6.073126], [3.43014, 2.691352, 6.073126], [0.0, 0.0, -0.0], [2.8665, 2.8665, -0.0], [0.0, 0.0, 4.048751], [2.8665, 2.8665, 4.048751], [2.921745, -0.229547, 2.024375], [-0.055245, 2.636953, 2.024375], [2.811255, 0.229547, 6.073126], [0.055245, 3.096047, 6.073126]]}}], "superlattice": {"thicknesses_A": {"LaScO₃": 22.3, "SrZrO₃": 27.0}, "atoms_held": [1, 3, 6, 8, 11, 14, 17, 20, 23, 26, 29, 31, 34, 36, 39, 42, 45, 48, 51, 53, 56, 59, 63, 66, 70, 73, 76, 79, 82, 85, 89, 92, 95, 98, 102, 105, 108, 111, 115, 118], "structure_before_relaxing_A": {"symbols": ["O", "O", "O", "O", "O", "O", "O", "O", "O", "O", "O", "O", "O", "O", "O", "O", "O", "O", "O", "O", "O", "O", "O", "O", "O", "O", "O", "O", "O", "O", "O", "O", "O", "Sc", "Sc", "Sc", "Sc", "Sc", "Sc", "Sc", "Sc", "Sc", "Sc", "Sc", "La", "La", "La", "La", "La", "La", "La", "La", "La", "La", "La", "O", "O", "O", "O", "O", "O", "O", "O", "O", "O", "O", "O", "O", "O", "O", "O", "O", "O", "O", "O", "O", "O", "O", "O", "O", "O", "O", "O", "O", "O", "O", "O", "O", "O", "O", "O", "O", "O", "O", "Zr", "Zr", "Zr", "Zr", "Zr", "Zr", "Zr", "Zr", "Zr", "Zr", "Zr", "Zr", "Zr", "Sr", "Sr", "Sr", "Sr", "Sr", "Sr", "Sr", "Sr", "Sr", "Sr", "Sr", "Sr", "Sr"], "cell": [[5.733, 0.0, 0.0], [0.0, 5.733, 0.0], [0.0, 0.0, 49.228535]], "positions": [[1.182107, 1.69116, 48.804834], [1.182107, 1.69116, 7.6738], [1.182107, 1.69116, 15.771301], [4.048607, 1.17534, 8.521202], [4.048607, 1.17534, 16.618703], [1.684393, 4.55766, 48.804834], [1.684393, 4.55766, 7.6738], [1.684393, 4.55766, 15.771301], [4.550893, 4.04184, 8.521202], [4.550893, 4.04184, 16.618703], [0.56364, 0.175148, 2.024375], [0.56364, 0.175148, 10.121876], [0.56364, 0.175148, 18.219377], [2.30286, 3.041648, 2.024375], [2.30286, 3.041648, 10.121876], [2.30286, 3.041648, 18.219377], [1.182107, 1.69116, 4.472452], [1.182107, 1.69116, 12.569953], [1.182107, 1.69116, 20.667454], [4.048607, 1.17534, 3.625049], [4.048607, 1.17534, 11.72255], [4.048607, 1.17534, 19.820051], [1.684393, 4.55766, 4.472452], [1.684393, 4.55766, 12.569953], [1.684393, 4.55766, 20.667454], [4.550893, 4.04184, 3.625049], [4.550893, 4.04184, 11.72255], [4.550893, 4.04184, 19.820051], [5.16936, 5.557852, 6.073126], [5.16936, 5.557852, 14.170627], [3.43014, 2.691352, 6.073126], [3.43014, 2.691352, 14.170627], [3.43014, 2.691352, 22.268128], [-0.0, -0.0, -0.0], [-0.0, -0.0, 8.097501], [-0.0, -0.0, 16.195002], [2.8665, 2.8665, 8.097501], [2.8665, 2.8665, 16.195002], [-0.0, -0.0, 4.048751], [-0.0, -0.0, 12.146252], [-0.0, -0.0, 20.243753], [2.8665, 2.8665, 4.048751], [2.8665, 2.8665, 12.146252], [2.8665, 2.8665, 20.243753], [2.921745, 5.503453, 2.024375], [2.921745, 5.503453, 10.121876], [2.921745, 5.503453, 18.219377], [5.677755, 2.636953, 2.024375], [5.677755, 2.636953, 10.121876], [5.677755, 2.636953, 18.219377], [2.811255, 0.229547, 6.073126], [2.811255, 0.229547, 14.170627], [0.055245, 3.096047, 6.073126], [0.055245, 3.096047, 14.170627], [0.055245, 3.096047, 22.268128], [1.1853, 1.681576, 24.038635], [1.1853, 1.681576, 32.334145], [1.1853, 1.681576, 40.629655], [4.0518, 1.184924, 24.645375], [4.0518, 1.184924, 32.940885], [4.0518, 1.184924, 41.236395], [4.0518, 1.184924, 0.30337], [1.6812, 4.548076, 24.038635], [1.6812, 4.548076, 32.334145], [1.6812, 4.548076, 40.629655], [4.5477, 4.051424, 24.645375], [4.5477, 4.051424, 32.940885], [4.5477, 4.051424, 41.236395], [4.5477, 4.051424, 0.30337], [0.394808, 0.096885, 26.415882], [0.394808, 0.096885, 34.711392], [0.394808, 0.096885, 43.006902], [2.471692, 2.963385, 26.415882], [2.471692, 2.963385, 34.711392], [2.471692, 2.963385, 43.006902], [1.1853, 1.681576, 28.79313], [1.1853, 1.681576, 37.08864], [1.1853, 1.681576, 45.38415], [4.0518, 1.184924, 28.18639], [4.0518, 1.184924, 36.4819], [4.0518, 1.184924, 44.77741], [1.6812, 4.548076, 28.79313], [1.6812, 4.548076, 37.08864], [1.6812, 4.548076, 45.38415], [4.5477, 4.051424, 28.18639], [4.5477, 4.051424, 36.4819], [4.5477, 4.051424, 44.77741], [5.338192, 5.636115, 22.268127], [5.338192, 5.636115, 30.563637], [5.338192, 5.636115, 38.859147], [5.338192, 5.636115, 47.154657], [3.261308, 2.769615, 30.563637], [3.261308, 2.769615, 38.859147], [3.261308, 2.769615, 47.154657], [-0.0, -0.0, 24.342005], [-0.0, -0.0, 32.637515], [-0.0, -0.0, 40.933025], [2.8665, 2.8665, 24.342005], [2.8665, 2.8665, 32.637515], [2.8665, 2.8665, 40.933025], [2.8665, 2.8665, 0.0], [-0.0, -0.0, 28.48976], [-0.0, -0.0, 36.78527], [-0.0, -0.0, 45.08078], [2.8665, 2.8665, 28.48976], [2.8665, 2.8665, 36.78527], [2.8665, 2.8665, 45.08078], [2.894818, 5.563242, 26.415882], [2.894818, 5.563242, 34.711392], [2.894818, 5.563242, 43.006902], [5.704682, 2.696742, 26.415882], [5.704682, 2.696742, 34.711392], [5.704682, 2.696742, 43.006902], [2.838182, 0.169758, 22.268127], [2.838182, 0.169758, 30.563637], [2.838182, 0.169758, 38.859147], [2.838182, 0.169758, 47.154657], [0.028318, 3.036258, 30.563637], [0.028318, 3.036258, 38.859147], [0.028318, 3.036258, 47.154657]]}, "structure_after_relaxing_A": {"symbols": ["O", "O", "O", "O", "O", "O", "O", "O", "O", "O", "O", "O", "O", "O", "O", "O", "O", "O", "O", "O", "O", "O", "O", "O", "O", "O", "O", "O", "O", "O", "O", "O", "O", "Sc", "Sc", "Sc", "Sc", "Sc", "Sc", "Sc", "Sc", "Sc", "Sc", "Sc", "La", "La", "La", "La", "La", "La", "La", "La", "La", "La", "La", "O", "O", "O", "O", "O", "O", "O", "O", "O", "O", "O", "O", "O", "O", "O", "O", "O", "O", "O", "O", "O", "O", "O", "O", "O", "O", "O", "O", "O", "O", "O", "O", "O", "O", "O", "O", "O", "O", "O", "Zr", "Zr", "Zr", "Zr", "Zr", "Zr", "Zr", "Zr", "Zr", "Zr", "Zr", "Zr", "Zr", "Sr", "Sr", "Sr", "Sr", "Sr", "Sr", "Sr", "Sr", "Sr", "Sr", "Sr", "Sr", "Sr"], "cell": [[5.733, 0.0, 0.0], [0.0, 5.733, 0.0], [0.0, 0.0, 49.228535]], "positions": [[1.163392, 1.727421, 48.934539], [1.182107, 1.69116, 7.6738], [1.18057, 1.69068, 15.7668], [4.048607, 1.17534, 8.521202], [4.045076, 1.171415, 16.617834], [1.720592, 4.588669, 48.932381], [1.684393, 4.55766, 7.6738], [1.683521, 4.557199, 15.770864], [4.550893, 4.04184, 8.521202], [4.549636, 4.043104, 16.626517], [0.544831, 0.17376, 2.032481], [0.56364, 0.175148, 10.121876], [0.558263, 0.174769, 18.216753], [2.330635, 3.025136, 2.025758], [2.30286, 3.041648, 10.121876], [2.311811, 3.0274, 18.212504], [1.182854, 1.697797, 4.466705], [1.182107, 1.69116, 12.569953], [1.143156, 1.706113, 20.625465], [4.047445, 1.181747, 3.630672], [4.048607, 1.17534, 11.72255], [4.050882, 1.185146, 19.820573], [1.690246, 4.564023, 4.462397], [1.684393, 4.55766, 12.569953], [1.609808, 4.488106, 20.612913], [4.552514, 4.042331, 3.631424], [4.550893, 4.04184, 11.72255], [4.527534, 4.043831, 19.861718], [5.169451, 5.557494, 6.074639], [5.16936, 5.557852, 14.170627], [3.43059, 2.693229, 6.075651], [3.43014, 2.691352, 14.170627], [3.390588, 2.756682, 22.31085], [0.020082, -0.00016, -0.042514], [0.0, 0.0, 8.097501], [-0.001888, 0.002085, 16.194928], [2.8665, 2.8665, 8.097501], [2.866683, 2.864982, 16.195292], [-0.004569, 0.000499, 4.045107], [0.0, 0.0, 12.146252], [0.008617, 0.000233, 20.234278], [2.875922, 2.873729, 4.062871], [2.8665, 2.8665, 12.146252], [2.839593, 2.852844, 20.233144], [2.901659, 5.528522, 2.027774], [2.921745, 5.503453, 10.121876], [2.91901, 5.503386, 18.2257], [5.682488, 2.632236, 2.023724], [5.677755, 2.636953, 10.121876], [5.675353, 2.642935, 18.232916], [2.812098, 0.229762, 6.075407], [2.811255, 0.229547, 14.170627], [0.057211, 3.096921, 6.073995], [0.055245, 3.096047, 14.170627], [0.042782, 3.100074, 22.176407], [1.152927, 1.716162, 23.952083], [1.1853, 1.681576, 32.334145], [1.186003, 1.680084, 40.624947], [4.043508, 1.188862, 24.697758], [4.0518, 1.184924, 32.940885], [4.050082, 1.18518, 41.23364], [4.069658, 1.226028, 0.432429], [1.644827, 4.521366, 23.985303], [1.6812, 4.548076, 32.334145], [1.679958, 4.546237, 40.626032], [4.541106, 4.056203, 24.676153], [4.5477, 4.051424, 32.940885], [4.545561, 4.050025, 41.234324], [4.52037, 4.076426, 0.428916], [0.421867, 0.113095, 26.413326], [0.394808, 0.096885, 34.711392], [0.395457, 0.099754, 43.0054], [2.454285, 2.965368, 26.414181], [2.471692, 2.963385, 34.711392], [2.465565, 2.962941, 43.003064], [1.187477, 1.685737, 28.800787], [1.1853, 1.681576, 37.08864], [1.188547, 1.685129, 45.389405], [4.061083, 1.196029, 28.182774], [4.0518, 1.184924, 36.4819], [4.049274, 1.189743, 44.764007], [1.682259, 4.551285, 28.795346], [1.6812, 4.548076, 37.08864], [1.679968, 4.545046, 45.385616], [4.539914, 4.065757, 28.175385], [4.5477, 4.051424, 36.4819], [4.542211, 4.054272, 44.76333], [5.278808, 5.569243, 22.313973], [5.339464, 5.636563, 30.561175], [5.338192, 5.636115, 38.859147], [5.317283, 5.624134, 47.14458], [3.263425, 2.772267, 30.562021], [3.261308, 2.769615, 38.859147], [3.286185, 2.763622, 47.150567], [-0.017926, 0.016299, 24.334524], [0.0, 0.0, 32.637515], [0.000388, -0.000964, 40.940893], [2.879632, 2.869521, 24.336061], [2.8665, 2.8665, 32.637515], [2.865657, 2.865773, 40.927524], [2.839992, 2.872416, -0.053764], [0.00656, 0.003361, 28.487695], [0.0, 0.0, 36.78527], [-0.008614, 0.004567, 45.102576], [2.864582, 2.866178, 28.4887], [2.8665, 2.8665, 36.78527], [2.866137, 2.868728, 45.059211], [2.902838, 5.551926, 26.438899], [2.894818, 5.563242, 34.711392], [2.892043, 5.5642, 43.004154], [5.698966, 2.698226, 26.428141], [5.704682, 2.696742, 34.711392], [5.701499, 2.693987, 43.005497], [2.815635, 0.186229, 22.19827], [2.840681, 0.17054, 30.568872], [2.838182, 0.169758, 38.859147], [2.832556, 0.170704, 47.138615], [0.02883, 3.038862, 30.568995], [0.028318, 3.036258, 38.859147], [0.037575, 3.058221, 47.145032]]}}, "run_times": ["r²SCAN relaxation of a strained layer in the DFT code, 4 runs (20 atoms): 33 to 60 s each on 16 vCPUs (AMD EPYC, Intel Xeon).", "r²SCAN bands and permittivity of a strained layer in the DFT code, 2 runs (20 atoms): 61 to 62 s each on 16 vCPUs (AMD EPYC).", "r²SCAN, HSE06, dielectric-dependent hybrid and spin–orbit levels of a strained layer in the DFT code, 2 runs (20 atoms): 94 to 133 s each on 16 vCPUs (AMD EPYC).", "r²SCAN relaxation of the superlattice (120 atoms): 158 s on 16 vCPUs (AMD EPYC)."]}